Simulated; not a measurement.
{"formula": "Ba3CuAg", "space_group": "C2/m", "property": "one free layer's structure and bands, and the energy to peel it off the crystal", "method": {"name": "r²SCAN+rVV10", "program": "dft", "known_error": "In our tests its exfoliation energies lay within the wide scatter of measurements for three crystals and 35% under the one measurement for a fourth, and of gapless layers only graphene has been compared, whose work function it put 0.3 eV too low."}, "notes": ["The layer's values leave out spin–orbit coupling.", "The layer was relaxed with about 14 Å of vacuum between its images, keeping its symmetry, and wasn't tested for distortions or unstable vibrations. Its cell is converged to about 0.3% by its stress, with any steps made between relaxations in fixed cells.", "The space group and the ground state are the bulk crystal's, as are the sizes of the errors in the later notes, though their warnings about the method hold for the layer too.", "The remaining notes are on the crystal's structure and ground state.", "r²SCAN+rVV10 can give a metal moments that are too large, or that the real one lacks, and can choose the wrong order."], "caution": "Some of these results are doubtful; see the notes after them.", "values": {"exfoliation_energy_meV_per_Å2": 40.9, "exfoliation_energy_meV_per_atom": 222, "layer_band_gap_eV": 0.0, "layer_states_at_fermi_level_per_eV_per_atom": 0.95, "layer_work_function_eV": 2.58, "layer_magnetic_order": null, "layer_thickness_between_outermost_nuclei_Å": 4.23, "layer_strain_when_freed_percent": {"least": 0.0, "greatest": 0.7}, "layer_spacing_in_the_crystal_Å": 7.53, "shortest_contact_between_layers_Å": 4.17}, "structure": {"free_layer": {"layer_group_in_its_standard_setting": "c2/m11", "cell": {"a": 4.433, "b": 12.557, "gamma": 100.17}, "columns": ["element", "x", "y", "height_Å"], "atoms": [["Ba", 0.8235, 0.6469, -2.115], ["Ba", 0.4822, 0.9644, -2.035], ["Ba", 0.6519, 0.3037, -1.486], ["Ba", 0.3481, 0.6963, 1.486], ["Ba", 0.5178, 0.0356, 2.035], ["Ba", 0.1765, 0.3531, 2.115], ["Cu", 0.2479, 0.4957, -0.492], ["Cu", 0.7522, 0.5043, 0.492], ["Ag", 0.061, 0.1219, -0.176], ["Ag", 0.939, 0.8781, 0.176]], "relaxed_in": "r²SCAN+rVV10"}, "bulk_crystal": {"cell": {"a": 19.041, "b": 4.4, "c": 9.966, "beta": 101.28}, "sites": [["Ba", "4i", 0.0602, 0, 0.3411], ["Ba", "4i", 0.2224, 0, 0.7015], ["Ba", "4i", 0.3974, 0, 0.0435], ["Cu", "4i", 0.2322, 0, 0.0332], ["Ag", "4i", 0.4287, 0, 0.3978]], "relaxed_in": "r²SCAN+rVV10", "starting_structure": "a calculated one from the Alexandria database"}}, "ground_state": {"method": "r²SCAN+rVV10", "program": "dft", "energy_above_hull_meV_per_atom": 30, "magnetic_order": "ferromagnetic", "kind_of_order_is_decided_in_this_method": false}, "notes_on_the_results": {"notes": ["Those differ slightly, which adds to the error of any difference between the runs, and can by itself fail a check.", "The crystal's moments died in the free layer, and its values are without them. But its runs passed through a lower state on the way, so it may well be magnetic, and no order is given.", "The shortest contact between the crystal's layers is Ba–Ba, which may be partly a chemical bond, unlike those in the van der Waals crystals of our tests.", "The remaining notes are on the crystal's structure and ground state.", "The magnetic order is undecided, since no order with opposed spins was tried."]}, "run_times": {"this_property": ["r²SCAN+rVV10 single point, 8 runs (10 atoms, 585 k-points, spin-polarised): 4.0 to 8.9 min each on 16 vCPUs (Intel Xeon), summing to 50 min.", "r²SCAN+rVV10 single point, 3 runs (10 atoms, 65 k-points, cell with vacuum): from 89 s to 27 min (spin-polarised) on 16 vCPUs (Intel Xeon), summing to 41 min.", "r²SCAN+rVV10 relaxation in a fixed cell, 11 runs (10 atoms, 65 k-points, cell with vacuum): from 3.1 min (4 steps) to 22 min (spin-polarised, 5 steps) on 16 vCPUs, summing to 1.8 h.", "r²SCAN+rVV10 single point with band energies (10 atoms, 65 k-points, bands at 98 k-points, cell with vacuum): 1.9 min on 16 vCPUs (Intel Xeon).", "Together these used 53 vCPU-hours."]}}